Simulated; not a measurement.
{"formula": "Ga2SbAs", "space_group": "P-4m2", "property": "orbital make-up of the electronic states", "method": {"name": "r²SCAN+rVV10, with Löwdin's projections of the states", "program": "our DFT code", "known_error": "In our tests on 61 crystals, our DFT code and VASP agreed within 0.05 eV on a centre and 1 point on a share nine times in ten, but another choice of orbitals often changes a share by 10 to 60% of itself, and typically moves a centre by 0.1 eV, or by 0.3 for an early metal's d and 0.7 for a metal's p."}, "notes": ["Our DFT code projects the states on free atoms' orbitals, made orthogonal by Löwdin's method, and our own script averages over energy, so counts and shares are approximate.", "A shell's centre is the mean energy of the middle 80% of its filled states, over all its element's atoms, and its marks are the means around their 10% and 90% points. Its count includes its share of the bonds, so a formally empty shell has one too.", "Energies are from the valence-band top, and states are counted down to −17 eV. A shell may have gaps between its marks, so its centre is a mean and needn't be a level. Weight in a distant band can pull a mark far out, and the centre too.", "The shares of the highest filled and the lowest empty state are means over any states that are degenerate with them. Those within 0.3 eV can differ, since a flatter band nearby can outweigh that state.", "The rest of the states lies in shells that aren't named, such as most elements' outer s, or in no orbital, as between the atoms.", "These states are calculated without spin–orbit coupling, which would split Sb 5p, and could mix or swap the make-up of the band edges.", "The remaining notes are on the crystal's structure and ground state.", "The ground state's two gaps alone don't show whether spin–orbit coupling has inverted the bands.", "With spin–orbit coupling a gap in r²SCAN+rVV10 is usually too narrow, unless the bands are inverted, so it needn't be nearer the real one than the gap without."], "caution": "Some of these results are doubtful; see the notes after them.", "values": {"filled_shells": {"Ga 4s": {"electrons_per_atom": 1.1, "centre_eV": -7.1, "lower_mark_eV": -11.6, "upper_mark_eV": -3.8}, "Ga 4p": {"electrons_per_atom": 1.9, "centre_eV": null, "lower_mark_eV": null, "upper_mark_eV": -1.3}, "Sb 5s": {"electrons_per_atom": 1.4, "centre_eV": -9.61, "lower_mark_eV": -11.1, "upper_mark_eV": -5.1}, "Sb 5p": {"electrons_per_atom": 3.4, "centre_eV": -2.97, "lower_mark_eV": -6.6, "upper_mark_eV": -0.9}, "As 4s": {"electrons_per_atom": 1.5, "centre_eV": -11.33, "lower_mark_eV": -12.6, "upper_mark_eV": -7.0}, "As 4p": {"electrons_per_atom": 3.6, "centre_eV": -3.39, "lower_mark_eV": -6.7, "upper_mark_eV": -1.4}}, "shares_within_0.3_eV_of_the_valence_band_top_percent": {"Sb 5p": 47, "As 4p": 32, "Ga 4p": 19, "the rest": 2}, "shares_within_0.3_eV_of_the_conduction_band_bottom_percent": {"Ga 4s": 36, "Ga 4p": 23, "As 4s": 23, "Sb 5p": 7, "As 4p": 6, "Sb 5s": 1, "the rest": 3}, "shares_of_the_highest_filled_state_percent": {"Sb 5p": 52, "As 4p": 30, "Ga 4p": 16, "the rest": 2}, "shares_of_the_lowest_empty_state_percent": {"Ga 4s": 45, "As 4s": 29, "Ga 4p": 18, "Sb 5s": 6, "the rest": 3}}, "structure": {"cell": {"a": 4.157, "c": 5.88}, "sites": [["Ga", "2g", 0, 0.5, 0.2672], ["Sb", "1a", 0, 0, 0], ["As", "1c", 0.5, 0.5, 0.5]], "relaxed_in": "r²SCAN+rVV10", "starting_structure": "an ordered model of a disordered alloy, made by putting other elements into a structure from the Materials Project or the Crystallography Open Database and relaxing it with the learned potential PET-OMat"}, "ground_state": {"method": "r²SCAN+rVV10", "program": "our DFT code", "energy_above_hull_meV_per_atom": 35, "magnetic_order": "none"}, "notes_on_the_results": {"notes": ["Part of Ga 4p lies far down, among the s bands, which pull its lower mark down to −11.0 eV, and can pull its centre too, which comes out at −4.25 eV, so neither is given as a value.", "At the conduction-band bottom the band is so light that few k-points lie near it, so the shares within 0.3 eV of it may be off by 10 points.", "The remaining notes are on the crystal's structure and ground state.", "In r²SCAN+rVV10, a gap as narrow as this crystal's is often half the real one, or less."]}, "run_times": {"this_property": ["Our DFT code, r²SCAN+rVV10 single point with density of states (4 atoms, 245 k-points, 1,690-point k-mesh for the density of states): 21 s on 4 vCPUs (AMD EPYC)."]}}